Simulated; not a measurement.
{"formula": "Pd7InAs2Te2", "space_group": "I4/mmm", "property": "Bader charges", "method": {"name": "r²SCAN, with Bader's analysis of the density", "program": "our DFT code", "known_error": "In our tests on over 100 crystals, our DFT code's and VASP's mean charges of an element differed by 0.01 e in the median, and by about 0.3 e at most, in perchlorates, where our DFT code's match a calculation with all the electrons."}, "notes": ["Sites are numbered by element in the order of the structure's list, and are given only where an element's atoms differ by 0.05 e or more.", "A Bader charge is not an oxidation state: in a salt it's usually smaller, and in an alloy it also counts how the atoms share the space.", "Our own script averages the atoms' charges, and gives any maximum of the density on a bond between two like atoms of a non-metal or metalloid to those atoms.", "Electrons between the atoms, as in an electride, count as an atom's unless the density has a maximum there.", "The values leave out spin–orbit coupling."], "values": {"mean_charges_e": {"Pd": -0.2, "In": 0.82, "As": 0.17, "Te": 0.11}, "charges_of_unlike_sites_e": {"Pd1": -0.37, "Pd2": -0.11, "Pd3": -0.2}, "mean_basin_volumes_Å3": {"Pd": 17.7, "In": 14.8, "As": 19.5, "Te": 26.9}}, "structure": {"cell": {"a": 3.956, "c": 29.573}, "sites": [["Pd", "2a", 0, 0, 0], ["Pd", "4e", 0, 0, 0.201], ["Pd", "8g", 0, 0.5, 0.0703], ["In", "2b", 0, 0, 0.5], ["As", "4e", 0, 0, 0.1188], ["Te", "4e", 0, 0, 0.2924]], "relaxed_in": "r²SCAN", "starting_structure": "a calculated one from the Alexandria database"}, "ground_state": {"method": "r²SCAN", "program": "our DFT code", "energy_above_hull_meV_per_atom": 35, "magnetic_order": "none"}, "run_times": {"this_property": ["Our DFT code, r²SCAN single point with Bader charges (12 atoms, 400 k-points): 28 s on 4 vCPUs (Intel Xeon)."]}}